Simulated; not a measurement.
{"material": "amorphous SiO₂/largely crystalline HfO₂ with an oxide layer of 75% La and 25% Dy", "family": "dipole layers between amorphous silica and largely crystalline hafnia", "design": {"dopant": "La", "codopant": "Dy", "share": 25}, "added_cations_1e14_per_cm2": {"Dy": 1.81, "La": 5.44}, "method": "Learned potentials made this structure. NEP89 quenched the two films, and PET-MAD relaxed them, and then, with every mass set to 25 u, melted the middle of the stack at 5000 K, held it at 3200 K for 4.5 ps, cooled it to 1400 K in 9 ps and then to 100 K, and relaxed it. r²SCAN in our DFT code at 500 eV (PAW, Γ point, dipole correction) then relaxed it for up to 12 steps, towards 0.12 eV/Å. Atoms tagged 0 stayed where the potentials put them, and those tagged 2 moved as one body. The undoped stacks' and crystalline oxides' values were calculated beforehand in our DFT code, with the same PAW files. A threshold shift is the vacuum step of a blank, which is the same stack with a layer of HfO₂, less this stack's. The learned potential is poor for open 4f shells, so it melted Y in place of Dy, and only the DFT relaxation tells the two apart. There Dy is trivalent, with its 4f electrons held in the core, so their levels are left out of the gap.", "check_against_measurements": "This method missed its check: for six elements, differences between mean shifts were 0.32 V off, where 0.25 was allowed and predicting no change gives 0.44. That supports a large change's direction, and not its size. The other quantities are unchecked. Measured with Dy alone, in other stacks: about −0.25 V from a 1 nm cap, of which an unknown share reached the interface (Van Elshocht et al., Journal of Vacuum Science and Technology B 27, 209, 2009).", "limits": "There is no silicon channel, gate metal or fixed charge, and the layer was put at the interface by hand. The potentials have no explicit long-range electrostatics. PET-MAD's energies favour large dipoles more than r²SCAN's do, so it probably exaggerates differences between layers. The slab's free faces can set its gap. The melt's height is fixed by an assumed volume for each oxide, which the added thickness mostly repeats.", "note": "This is one small glass. Its step scatters from glass to glass by 0.6 to 1.2 V, depending on the layer, so only the mean of many is a prediction. A state's shares are as our DFT code divides it among the atoms, and another division would give other shares.", "caution": "Some of these results are doubtful; see the notes after them.", "zero_of_the_shifts": "The blank only adds HfO₂ to HfO₂, which should shift nothing, yet its vacuum step lies 0.26 ± 0.05 V from that of the stack with no layer, for an unknown cause. So the zero of these shifts is unsure by about that much, and those from the blank were mostly more negative than the measured ones.", "threshold_shift_of_all_cells_V": {"mean": -0.62, "standard_error": 0.06, "cells": 127, "mean_from_the_stack_with_no_layer": -0.359}, "r2SCAN": {"vacuum_step_hafnia_less_silica_eV": -0.817, "slab_gap_eV": 4.102, "highest_filled_state_shares": {"Si": 0.03, "O": 0.95, "Hf": 0.01, "Dy": 0.01, "La": 0.0}, "lowest_empty_state_shares": {"Si": 0.0, "O": 0.39, "Hf": 0.6, "Dy": 0.0, "La": 0.0}, "threshold_shift_V": -1.158, "largest_force_left_eV_per_angstrom": 0.094, "dopants": {"Dy": {"effective_coordination_number": 5.81, "oxygen_bond_angstrom": 2.321, "share_of_its_oxygens_on_Si": 0.31, "share_of_its_oxygens_on_Hf": 0.77}, "La": {"effective_coordination_number": 5.12, "oxygen_bond_angstrom": 2.396, "share_of_its_oxygens_on_Si": 0.44, "share_of_its_oxygens_on_Hf": 0.56}}, "Si_O_Si_bridges": 43, "oxygens_on_one_Si": 10, "O_O_bonds": 0}, "structure_from_the_learned_potentials": {"cell_angstrom": [10.5, 10.5, 29.0], "elements": "Si Si O O O Si O Si Si O O Si O O Si O O O O O O Si O O Si Si Si Si O O O Si O O O O Si O Si O O O O O Si O O O Si O O Si O Si O O Si O O O Si O Si O O O O O Si O Si O O O O Hf O Hf O Hf O O Hf O Hf Hf O O Hf O O O Hf O Hf O Hf O O O Hf O Hf O Hf Hf O Hf O O O O O O O O O O O O Hf O O O O Hf Hf O O Hf O O O Hf Hf Hf O Hf O O Hf O O O O O O Dy O La O O La O La Dy O La O La O La O O", "tags": "01101100010001111011011010111101100111011111110010010011101000001100010021211111222212222112121221111122111221211121212122121212122221222111221111111111111111111111", "positions_angstrom": [[5.265, 9.789, 6.074], [7.532, 5.783, 9.138], [0.491, 4.986, 11.202], [4.364, 3.748, 6.479], [8.574, 5.165, 10.267], [1.986, 4.807, 11.909], [2.082, 4.79, 7.13], [4.171, 7.804, 8.087], [0.012, 1.104, 6.801], [2.165, 8.618, 11.824], [4.382, 6.175, 7.807], [0.307, 8.926, 5.809], [2.952, 1.602, 7.284], [0.916, 8.113, 14.157], [6.48, 7.53, 11.444], [8.573, 1.302, 12.352], [3.661, 7.354, 15.043], [5.263, 8.869, 7.452], [0.389, 10.459, 13.182], [6.886, 6.625, 12.694], [6.665, 4.502, 8.6], [3.331, 7.698, 11.148], [1.778, 2.945, 8.966], [0.81, 10.486, 5.913], [0.807, 8.901, 12.777], [8.231, 9.89, 6.046], [8.94, 9.089, 10.828], [6.698, 3.539, 15.082], [9.779, 2.777, 10.601], [2.671, 1.301, 12.96], [0.596, 0.721, 8.299], [8.69, 1.572, 10.759], [0.415, 1.988, 17.961], [3.448, 6.298, 5.438], [4.139, 8.991, 5.148], [4.378, 3.767, 13.353], [3.106, 1.818, 11.53], [7.398, 2.108, 9.947], [2.056, 1.378, 8.617], [2.969, 6.105, 11.46], [9.32, 8.115, 9.612], [9.131, 0.099, 10.25], [6.557, 6.807, 9.966], [4.784, 1.778, 11.648], [9.957, 4.327, 10.138], [2.609, 3.413, 11.378], [1.498, 8.148, 5.018], [10.365, 4.466, 8.606], [9.695, 1.069, 13.532], [6.758, 9.815, 5.388], [2.825, 8.132, 7.229], [6.253, 3.188, 9.501], [8.307, 6.558, 7.899], [2.994, 7.885, 5.621], [4.852, 7.866, 11.807], [2.716, 0.988, 10.096], [5.454, 3.09, 12.357], [8.932, 0.849, 6.438], [9.966, 8.529, 11.934], [9.318, 9.075, 5.12], [3.603, 5.219, 6.699], [0.397, 2.699, 6.69], [4.455, 2.186, 7.086], [5.073, 0.924, 6.248], [5.833, 3.887, 10.951], [3.678, 8.03, 9.609], [5.297, 2.321, 8.484], [10.45, 8.149, 7.228], [1.056, 3.74, 7.799], [6.747, 3.055, 13.434], [9.045, 8.014, 8.057], [8.076, 9.159, 7.479], [2.108, 5.645, 23.922], [2.134, 1.798, 19.856], [9.104, 5.645, 23.918], [9.101, 8.727, 18.62], [9.101, 1.885, 19.85], [3.855, 5.777, 19.822], [0.02, 7.329, 18.905], [7.364, 0.801, 19.861], [9.097, 2.836, 23.978], [2.102, 0.394, 23.928], [0.355, 1.686, 23.556], [0.358, 0.433, 21.972], [0.368, 0.829, 19.763], [9.11, 9.524, 22.458], [9.108, 0.396, 23.93], [0.354, 3.159, 22.17], [3.856, 6.935, 23.554], [9.761, 5.799, 15.375], [5.616, 4.381, 20.23], [5.605, 8.085, 23.981], [7.211, 5.63, 19.853], [5.601, 0.394, 23.914], [3.849, 9.056, 16.118], [7.363, 0.428, 21.972], [2.106, 4.272, 22.451], [9.105, 4.789, 20.179], [1.624, 5.027, 13.467], [5.568, 1.811, 19.945], [5.516, 3.133, 18.329], [5.531, 9.772, 20.327], [9.101, 4.27, 22.452], [7.342, 5.681, 21.972], [0.515, 5.611, 19.846], [3.828, 0.66, 19.756], [6.374, 5.14, 15.096], [5.598, 4.275, 22.455], [2.108, 2.837, 23.979], [2.127, 6.902, 20.165], [2.106, 8.087, 23.98], [8.224, 3.366, 15.62], [2.14, 9.79, 20.305], [4.978, 10.484, 15.21], [7.36, 8.405, 22.169], [0.368, 9.844, 18.358], [5.601, 5.643, 23.933], [9.083, 9.831, 20.337], [3.844, 0.426, 21.967], [7.158, 4.653, 18.063], [5.606, 9.516, 22.451], [5.598, 2.835, 23.979], [5.611, 6.909, 20.141], [3.857, 8.401, 22.161], [0.61, 4.679, 18.047], [3.85, 1.686, 23.548], [2.158, 3.176, 18.087], [3.853, 3.149, 22.154], [3.91, 1.906, 18.029], [7.355, 6.934, 23.556], [0.358, 8.405, 22.159], [0.36, 5.682, 21.967], [7.348, 3.155, 22.16], [2.04, 8.382, 18.817], [0.358, 6.939, 23.55], [2.107, 9.523, 22.453], [3.86, 5.678, 21.97], [5.594, 8.417, 18.779], [2.142, 4.412, 20.26], [1.869, 8.144, 16.822], [7.351, 1.688, 23.55], [9.111, 8.085, 23.982], [5.831, 8.392, 16.725], [8.885, 8.69, 16.63], [10.406, 2.466, 13.846], [7.643, 7.259, 18.691], [3.851, 7.282, 18.414], [3.469, 1.853, 14.946], [7.244, 1.927, 18.024], [4.773, 6.053, 13.642], [3.904, 4.489, 18.255], [2.356, 3.433, 16.137], [1.583, 6.034, 15.687], [5.624, 2.712, 15.979], [6.985, 0.237, 16.154], [9.094, 3.229, 17.933], [2.506, 0.077, 15.787], [0.404, 9.837, 15.83], [7.27, 9.867, 18.446], [9.519, 4.438, 13.628], [7.396, 8.875, 11.305], [7.753, 6.597, 16.316], [8.929, 0.446, 14.816], [3.864, 9.702, 18.25]]}, "structure_after_r2SCAN": {"cell_angstrom": [10.5, 10.5, 29.0], "elements": "Si Si O O O Si O Si Si O O Si O O Si O O O O O O Si O O Si Si Si Si O O O Si O O O O Si O Si O O O O O Si O O O Si O O Si O Si O O Si O O O Si O Si O O O O O Si O Si O O O O Hf O Hf O Hf O O Hf O Hf Hf O O Hf O O O Hf O Hf O Hf O O O Hf O Hf O Hf Hf O Hf O O O O O O O O O O O O Hf O O O O Hf Hf O O Hf O O O Hf Hf Hf O Hf O O Hf O O O O O O Dy O La O O La O La Dy O La O La O La O O", "tags": "01101100010001111011011010111101100111011111110010010011101000001100010021211111222212222112121221111122111221211121212122121212122221222111221111111111111111111111", "positions_angstrom": [[5.265, 9.789, 6.074], [7.54, 5.778, 9.139], [0.515, 4.941, 11.172], [4.364, 3.748, 6.479], [8.58, 5.148, 10.271], [2.033, 4.779, 11.835], [2.082, 4.79, 7.13], [4.171, 7.804, 8.087], [0.012, 1.104, 6.801], [2.162, 8.595, 11.734], [4.382, 6.175, 7.807], [0.307, 8.926, 5.809], [2.952, 1.602, 7.284], [0.941, 8.105, 14.061], [6.498, 7.55, 11.423], [8.607, 1.215, 12.256], [3.721, 7.272, 14.868], [5.263, 8.869, 7.452], [0.458, 10.47, 13.052], [6.934, 6.659, 12.668], [6.665, 4.502, 8.6], [3.349, 7.681, 11.113], [1.78, 2.945, 8.961], [0.81, 10.486, 5.913], [0.823, 8.896, 12.689], [8.231, 9.89, 6.046], [8.933, 9.092, 10.789], [6.797, 3.437, 14.964], [9.787, 2.746, 10.539], [2.723, 1.271, 12.906], [0.596, 0.721, 8.299], [8.707, 1.533, 10.677], [0.482, 1.896, 17.773], [3.448, 6.298, 5.438], [4.139, 8.991, 5.148], [4.452, 3.628, 13.326], [3.146, 1.788, 11.483], [7.419, 2.086, 9.878], [2.056, 1.378, 8.617], [2.998, 6.076, 11.347], [9.323, 8.082, 9.609], [9.139, 0.071, 10.135], [6.567, 6.806, 9.954], [4.825, 1.702, 11.556], [9.957, 4.303, 10.125], [2.685, 3.396, 11.313], [1.498, 8.148, 5.018], [10.365, 4.466, 8.606], [9.775, 1.08, 13.405], [6.758, 9.815, 5.388], [2.825, 8.132, 7.229], [6.273, 3.176, 9.48], [8.307, 6.558, 7.899], [2.994, 7.885, 5.621], [4.865, 7.845, 11.773], [2.724, 0.963, 10.065], [5.513, 2.976, 12.305], [8.932, 0.849, 6.438], [9.942, 8.538, 11.908], [9.318, 9.075, 5.12], [3.603, 5.219, 6.699], [0.397, 2.699, 6.69], [4.455, 2.186, 7.086], [5.073, 0.924, 6.248], [5.872, 3.846, 10.943], [3.696, 8.066, 9.59], [5.297, 2.321, 8.484], [10.45, 8.149, 7.228], [1.056, 3.74, 7.799], [6.825, 2.905, 13.338], [9.045, 8.014, 8.057], [8.076, 9.159, 7.479], [2.183, 5.54, 23.704], [2.21, 1.697, 19.666], [9.178, 5.54, 23.7], [9.178, 8.643, 18.42], [9.183, 1.804, 19.671], [3.931, 5.678, 19.611], [0.1, 7.243, 18.703], [7.445, 0.715, 19.662], [9.172, 2.73, 23.76], [2.177, 0.289, 23.71], [0.43, 1.581, 23.338], [0.434, 0.328, 21.754], [0.441, 0.744, 19.57], [9.185, 9.419, 22.24], [9.183, 0.291, 23.712], [0.429, 3.054, 21.952], [3.931, 6.83, 23.336], [9.787, 5.77, 15.222], [5.69, 4.283, 20.031], [5.68, 7.979, 23.763], [7.283, 5.53, 19.639], [5.676, 0.289, 23.696], [3.924, 8.987, 15.934], [7.438, 0.322, 21.754], [2.181, 4.167, 22.233], [9.179, 4.68, 19.937], [1.738, 5.02, 13.391], [5.641, 1.711, 19.749], [5.592, 3.038, 18.137], [5.599, 9.668, 20.124], [9.176, 4.165, 22.234], [7.416, 5.576, 21.754], [0.585, 5.523, 19.632], [3.909, 0.565, 19.546], [6.49, 5.034, 14.898], [5.674, 4.169, 22.237], [2.183, 2.732, 23.761], [2.198, 6.797, 19.971], [2.181, 7.982, 23.762], [8.318, 3.285, 15.498], [2.226, 9.693, 20.099], [5.08, 10.407, 15.043], [7.435, 8.3, 21.951], [0.443, 9.756, 18.174], [5.676, 5.537, 23.715], [9.16, 9.744, 20.131], [3.918, 0.32, 21.749], [7.198, 4.572, 17.855], [5.681, 9.411, 22.233], [5.673, 2.73, 23.761], [5.688, 6.808, 19.926], [3.932, 8.296, 21.943], [0.696, 4.605, 17.834], [3.926, 1.58, 23.33], [2.226, 3.083, 17.918], [3.928, 3.044, 21.935], [3.977, 1.808, 17.829], [7.43, 6.829, 23.338], [0.434, 8.3, 21.941], [0.435, 5.577, 21.749], [7.423, 3.05, 21.942], [2.109, 8.283, 18.638], [0.433, 6.833, 23.332], [2.182, 9.418, 22.235], [3.935, 5.573, 21.752], [5.672, 8.322, 18.589], [2.208, 4.31, 20.039], [1.96, 8.091, 16.645], [7.426, 1.583, 23.332], [9.186, 7.98, 23.764], [5.913, 8.287, 16.528], [8.942, 8.663, 16.439], [10.458, 2.508, 13.596], [7.743, 7.17, 18.514], [3.914, 7.189, 18.228], [3.592, 1.804, 14.861], [7.338, 1.836, 17.85], [4.806, 5.938, 13.518], [3.988, 4.395, 18.056], [2.435, 3.347, 15.982], [1.617, 5.979, 15.58], [5.712, 2.638, 15.863], [7.085, 0.115, 15.983], [9.166, 3.166, 17.779], [2.611, 0.02, 15.647], [0.499, 9.838, 15.708], [7.338, 9.767, 18.264], [9.485, 4.446, 13.49], [7.382, 8.911, 11.259], [7.782, 6.571, 16.126], [9.06, 0.501, 14.731], [3.97, 9.608, 18.043]]}, "notes_on_the_results": {"known_limit": "Where our DFT code holds a lanthanide's 4f shell in the core, it uses pslibrary's PAW files with an added f projector. That projector was set by agreement with VASP, so a repeat in VASP isn't wholly independent. "}, "run_times": ["melt and quench of 2 cells with the learned potential PET-MAD, 64 runs (164 atoms): 2,838 to 6,521 s each on 4 vCPUs (AMD EPYC, Intel Xeon).", "r²SCAN relaxation in our DFT code, 127 runs (164 atoms): 148 to 838 s each on 16 vCPUs (AMD EPYC, Intel Xeon).", "HSE06 single point in our DFT code, 4 runs (164 atoms): 502 to 893 s each on 16 vCPUs (AMD EPYC, Intel Xeon)."]}